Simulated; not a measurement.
{"material": "TaPd₂ on GaN(0001)", "family": "contacts to nitride semiconductors", "design": {"semiconductor": "GaN", "face": "(0001)", "contact": "TaPd2"}, "name": "TaPd₂ on GaN(0001)", "semiconductor": "GaN", "semiconductor_face": "(0001)", "contact": "TaPd2", "contact_structure": "relaxed from COD 1523675", "contact_space_group": "Immm", "spin": "none, so any magnetic order is left out", "terminating_element": null, "segregated_element": null, "method": "Periodic cells of alternating semiconductor and contact, each with two interfaces and its own orientation of the contact, which takes the strain. The learned potential PET-MAD chose each cell's endings and arrangement. Our DFT code then relaxed all but the semiconductor's middle in r²SCAN (PAW, 480 eV). A barrier joins r²SCAN's Fermi level to the bulk's HSE06 band edges through the electrostatic potential in that middle, with spin–orbit coupling in the valence edge. It is the named face's, and the interface energy is the mean of that face's and the opposite one's. The interface energy is against the bulk semiconductor and the strained contact, whose strain energy is the learned potential's, at the chemical potentials given, and against the pure element for any added atoms. A relaxation has settled once its forces are under 0.12 eV/Å and the next step promises under 0.03 eV, or once they are under 0.35 eV/Å and two steps have gained under 0.03 eV.", "check_against_measurements": {"summary": "This method failed its comparison with measurements on such contacts. Against published electron barriers of 13 contacts on GaN and AlN, it was 1.16 eV off (root mean square), though studies of n-type and p-type layers differ by more than that among themselves. Within one study, the difference between two contacts was 1.00 eV off, which is worse than the 0.42 eV of predicting none. AlGaN₂, BN, most compounds and interface energies are unchecked. That comparison came before the search was made to favour stoichiometric faces, and a rerun of most of its cases was still worse than predicting none. The calculated gaps of GaN and AlN are 3.15 and 5.61 eV, against a measured 3.43 (Liu et al., MRS Proceedings) and 6.02 (Physical Review B 82, 075208, 2010). So these values are this method's, and aren't known to be a real contact's.", "properties": {}}, "notes": ["on this polar face the barrier is rough, as the potential's slope in the semiconductor's middle is followed in a straight line to the face", "every interface is clean and at 0 K; the search lets the outer 3 to 4 Å of each crystal mix, which for a reactive metal can take up most or all of the contact, as that may be only 11 Å thick", "the search is short and can miss the lowest arrangement, and the barriers have no image lowering or band bending", "the k-mesh is shifted to leave out the zone's centre, so states at a band's very edge aren't sampled; a negative barrier means that the Fermi level lies in the band, and its size is rough", "VASP supplied the band edges' small steps from the k-mesh to the true extrema, and the spin–orbit shift", "the search could add or remove outer atoms, so the element that meets the contact needn't be the one that usually ends this face"], "caution": "Some of these results are doubtful; see the notes after them.", "electron_barrier_eV": 0.31, "hole_barrier_eV": 2.84, "hse06_band_gap_eV": 3.15, "interface_energy_J_per_m2": 1.17, "values_are": "means over the cells", "cells_without_a_result": 0, "barrier_standard_error_eV": 0.16, "barrier_standard_error_is": "from the 0.27 eV by which such a contact's cells usually scatter", "chemical_potentials_against_the_elements_eV": {"Ga": -0.65, "N": -0.65, "Ta": -0.7, "Pd": -0.35}, "cells": [{"contact_face": "(011)", "contact_strains_percent": [0.7, -1.8], "area_angstrom2": 52.8, "formula": "Ga46N48Pd32Ta18", "electron_barrier_eV": 0.05, "hole_barrier_eV": 3.1, "interface_energy_J_per_m2": 0.98, "rough_electron_barrier_at_the_opposite_face_eV": 1.68, "k_mesh": [4, 4, 1], "largest_force_eV_per_angstrom": 0.132, "relaxation_settled": true, "thickest_mixed_layer_angstrom": 0.0, "contact_atoms": 50, "contact_atoms_over_3.6_angstrom_from_the_semiconductors": 28, "structure_from_the_learned_potential": {"lattice_angstrom": [[-3.188, -5.523, 0.0], [6.377, -5.523, 0.0], [-1.945, -1.271, 35.286]], "species": ["Ta", "Ta", "Ta", "Ta", "Pd", "Pd", "Pd", "Pd", "Pd", "Pd", "Pd", "Pd", "Ga", "Ga", "Ga", "Ga", "N", "N", "N", "N", "N", "N", "Ga", "Ga", "Ga", "Ga", "Ga", "Ga", "N", "N", "N", "N", "N", "N", "Ga", "Ga", "Ga", "Ga", "Ga", "Ga", "N", "N", "N", "N", "N", "N", "Ga", "Ga", "Ga", "Ga", "Ga", "Ga", "N", "N", "N", "N", "N", "N", "Ga", "Ga", "Ga", "Ga", "Ga", "Ga", "N", "N", "N", "N", "N", "N", "Ga", "Ga", "Ga", "Ga", "Ga", "Ga", "N", "N", "N", "N", "N", "N", "Ga", "Ga", "Ga", "Ga", "Ga", "Ga", "Ga", "N", "N", "N", "Ga", "Ga", "Ga", "N", "N", "N", "Ga", "Ga", "N", "N", "N", "N", "N", "Ta", "Ta", "Ta", "N", "Ta", "Ta", "Ta", "Pd", "Pd", "Pd", "Pd", "Pd", "Pd", "Pd", "Pd", "Ta", "Ta", "Ta", "Ta", "Pd", "Pd", "Pd", "Pd", "Pd", "Pd", "Pd", "Pd", "Ta", "Ta", "Ta", "Ta", "Pd", "Pd", "Pd", "Pd", "Pd", "Pd", "Pd", "Pd"], "cartesian_positions_angstrom": [[0.403, -3.148, -13.075], [5.993, -5.867, -13.037], [1.242, -5.956, -13.019], [2.036, -8.677, -12.968], [2.794, -2.408, -11.95], [-1.201, -5.138, -11.94], [3.621, -5.184, -11.902], [4.368, -7.92, -11.888], [0.438, -1.637, -10.771], [1.244, -4.438, -10.755], [2.859, -9.834, -10.494], [1.936, -7.096, -10.494], [-0.946, -3.631, -9.916], [3.648, -3.632, -9.955], [-0.459, -6.428, -9.92], [4.565, -6.375, -9.938], [-1.489, -6.455, -8.196], [-0.093, -3.668, -8.103], [3.208, -3.684, -8.084], [3.201, -9.216, -8.129], [4.762, -6.439, -8.033], [1.59, -6.44, -8.084], [-3.141, -5.511, -7.546], [1.574, -2.762, -7.547], [1.642, -8.266, -7.456], [3.147, -5.519, -7.439], [0.048, -5.501, -7.394], [4.712, -8.272, -7.376], [1.599, -8.288, -5.499], [0.003, -5.516, -5.474], [-1.603, -2.756, -5.46], [3.188, -5.514, -5.494], [1.586, -2.763, -5.567], [0.018, -0.014, -5.556], [3.183, -3.671, -4.878], [-1.598, -6.452, -4.877], [3.182, -9.225, -4.866], [1.605, -6.45, -4.858], [0.006, -3.67, -4.861], [4.792, -6.425, -4.87], [3.188, -3.682, -2.917], [-1.594, -6.443, -2.917], [3.188, -9.204, -2.917], [1.594, -6.443, -2.917], [0.0, -3.682, -2.917], [4.783, -6.443, -2.917], [1.594, -8.284, -2.277], [0.0, -5.522, -2.277], [-1.594, -2.761, -2.277], [3.188, -5.522, -2.277], [1.594, -2.761, -2.277], [0.0, 0.0, -2.277], [1.594, -8.284, -0.32], [0.0, -5.522, -0.32], [-1.594, -2.761, -0.32], [3.188, -5.522, -0.32], [1.594, -2.761, -0.32], [0.0, 0.0, -0.32], [3.188, -3.682, 0.32], [-1.594, -6.443, 0.32], [3.188, -9.204, 0.32], [1.594, -6.443, 0.32], [0.0, -3.682, 0.32], [4.783, -6.443, 0.32], [3.188, -3.682, 2.277], [-1.594, -6.443, 2.277], [3.188, -9.204, 2.277], [1.594, -6.443, 2.277], [0.0, -3.682, 2.277], [4.783, -6.443, 2.277], [1.594, -8.284, 2.917], [0.0, -5.522, 2.917], [-1.594, -2.761, 2.917], [3.188, -5.522, 2.917], [1.594, -2.761, 2.917], [0.0, 0.0, 2.917], [1.594, -8.287, 4.904], [-0.001, -5.52, 4.897], [-1.598, -2.76, 4.89], [3.187, -5.525, 4.883], [1.592, -2.764, 4.879], [-0.003, -0.005, 4.889], [3.176, -3.688, 5.488], [-1.599, -6.45, 5.487], [3.194, -9.213, 5.5], [1.6, -6.438, 5.497], [0.001, -3.671, 5.494], [4.778, -6.441, 5.496], [-3.188, -5.568, 8.096], [-1.6, -6.458, 7.458], [3.164, -3.695, 7.46], [4.772, -6.442, 7.474], [1.568, -8.303, 8.007], [-0.027, -5.508, 8.012], [4.786, -8.265, 8.076], [3.2, -9.225, 7.501], [1.604, -6.432, 7.498], [0.002, -3.657, 7.478], [1.611, -2.754, 8.122], [3.214, -5.504, 8.126], [1.537, -8.336, 9.95], [-0.062, -5.461, 9.972], [1.588, -2.721, 10.088], [4.796, -8.222, 10.112], [3.254, -5.518, 10.116], [3.144, -9.238, 10.727], [1.54, -6.424, 10.725], [0.044, -3.632, 10.923], [-0.027, -0.095, 10.056], [4.728, -6.361, 11.222], [3.242, -3.471, 11.42], [-1.473, -6.441, 11.23], [2.339, -7.812, 12.859], [1.464, -5.027, 12.896], [3.046, -10.557, 12.971], [0.575, -2.292, 13.065], [-0.143, -7.078, 13.873], [-0.952, -4.323, 13.959], [3.839, -4.272, 13.989], [4.62, -7.003, 14.028], [1.528, -3.496, 15.27], [2.29, -6.264, 15.22], [3.123, -9.021, 15.252], [0.755, -0.729, 15.295], [0.74, -8.241, 16.342], [4.734, -5.484, 16.374], [-0.844, -2.749, 16.366], [-0.05, -5.507, 16.353], [3.142, -7.483, 17.547], [-2.432, -4.73, 17.58], [1.553, -1.983, 17.589], [2.346, -4.735, 17.562], [-0.019, -3.98, 18.728], [0.774, -6.731, 18.721], [4.752, -3.95, 18.707], [5.553, -6.725, 18.717], [2.411, -3.216, 19.936], [3.206, -5.953, 19.912], [4.002, -8.707, 19.9], [-1.576, -5.97, 19.924], [1.625, -7.96, 21.056], [5.599, -5.171, 21.036], [0.014, -2.424, 21.046], [0.821, -5.212, 21.066]]}, "structure_relaxed_in_r2scan": {"lattice_angstrom": [[-3.188, -5.523, 0.0], [6.377, -5.523, 0.0], [-1.857, -1.333, 35.289]], "species": ["Ta", "Ta", "Ta", "Ta", "Pd", "Pd", "Pd", "Pd", "Pd", "Pd", "Pd", "Pd", "Ga", "Ga", "Ga", "Ga", "N", "N", "N", "N", "N", "N", "Ga", "Ga", "Ga", "Ga", "Ga", "Ga", "N", "N", "N", "N", "N", "N", "Ga", "Ga", "Ga", "Ga", "Ga", "Ga", "N", "N", "N", "N", "N", "N", "Ga", "Ga", "Ga", "Ga", "Ga", "Ga", "N", "N", "N", "N", "N", "N", "Ga", "Ga", "Ga", "Ga", "Ga", "Ga", "N", "N", "N", "N", "N", "N", "Ga", "Ga", "Ga", "Ga", "Ga", "Ga", "N", "N", "N", "N", "N", "N", "Ga", "Ga", "Ga", "Ga", "Ga", "Ga", "Ga", "N", "N", "N", "Ga", "Ga", "Ga", "N", "N", "N", "Ga", "Ga", "N", "N", "N", "N", "N", "Ta", "Ta", "Ta", "N", "Ta", "Ta", "Ta", "Pd", "Pd", "Pd", "Pd", "Pd", "Pd", "Pd", "Pd", "Ta", "Ta", "Ta", "Ta", "Pd", "Pd", "Pd", "Pd", "Pd", "Pd", "Pd", "Pd", "Ta", "Ta", "Ta", "Ta", "Pd", "Pd", "Pd", "Pd", "Pd", "Pd", "Pd", "Pd"], "cartesian_positions_angstrom": [[0.354, -3.128, -13.098], [5.95, -5.864, -13.058], [1.192, -5.95, -13.039], [1.987, -8.686, -12.971], [2.747, -2.393, -11.956], [-1.252, -5.119, -11.95], [3.581, -5.195, -11.899], [4.322, -7.918, -11.882], [0.403, -1.612, -10.789], [1.218, -4.427, -10.792], [2.823, -9.809, -10.502], [1.89, -7.087, -10.519], [-0.915, -3.61, -9.935], [3.599, -3.624, -9.97], [-0.514, -6.406, -9.947], [4.55, -6.367, -9.946], [-1.488, -6.447, -8.178], [-0.096, -3.663, -8.094], [3.201, -3.682, -8.08], [3.197, -9.219, -8.102], [4.756, -6.44, -8.036], [1.598, -6.443, -8.065], [-3.146, -5.514, -7.552], [1.572, -2.758, -7.55], [1.637, -8.27, -7.468], [3.148, -5.517, -7.443], [0.055, -5.502, -7.406], [4.707, -8.274, -7.386], [1.597, -8.289, -5.49], [0.004, -5.515, -5.47], [-1.606, -2.756, -5.456], [3.188, -5.515, -5.484], [1.586, -2.764, -5.556], [0.016, -0.017, -5.545], [3.183, -3.672, -4.886], [-1.596, -6.452, -4.886], [3.18, -9.226, -4.877], [1.604, -6.451, -4.869], [0.003, -3.67, -4.871], [4.791, -6.428, -4.878], [3.188, -3.682, -2.917], [-1.594, -6.443, -2.917], [3.188, -9.204, -2.917], [1.594, -6.443, -2.917], [0.0, -3.682, -2.917], [4.783, -6.443, -2.917], [1.594, -8.284, -2.277], [0.0, -5.522, -2.277], [-1.594, -2.761, -2.277], [3.188, -5.522, -2.277], [1.594, -2.761, -2.277], [0.0, 0.0, -2.277], [1.594, -8.284, -0.32], [0.0, -5.522, -0.32], [-1.594, -2.761, -0.32], [3.188, -5.522, -0.32], [1.594, -2.761, -0.32], [0.0, 0.0, -0.32], [3.188, -3.682, 0.32], [-1.594, -6.443, 0.32], [3.188, -9.204, 0.32], [1.594, -6.443, 0.32], [0.0, -3.682, 0.32], [4.783, -6.443, 0.32], [3.188, -3.682, 2.277], [-1.594, -6.443, 2.277], [3.188, -9.204, 2.277], [1.594, -6.443, 2.277], [0.0, -3.682, 2.277], [4.783, -6.443, 2.277], [1.594, -8.284, 2.917], [0.0, -5.522, 2.917], [-1.594, -2.761, 2.917], [3.188, -5.522, 2.917], [1.594, -2.761, 2.917], [0.0, 0.0, 2.917], [1.6, -8.287, 4.886], [0.002, -5.518, 4.886], [-1.594, -2.757, 4.879], [3.194, -5.524, 4.871], [1.595, -2.764, 4.871], [-0.001, -0.004, 4.876], [3.183, -3.687, 5.497], [-1.598, -6.449, 5.497], [3.202, -9.214, 5.512], [1.605, -6.439, 5.502], [0.001, -3.668, 5.512], [4.782, -6.441, 5.514], [-3.182, -5.562, 8.137], [-1.6, -6.454, 7.449], [3.175, -3.691, 7.45], [4.777, -6.435, 7.477], [1.586, -8.306, 8.027], [-0.022, -5.512, 8.023], [4.774, -8.255, 8.124], [3.211, -9.227, 7.48], [1.608, -6.431, 7.471], [-0.0, -3.65, 7.481], [1.622, -2.749, 8.137], [3.212, -5.499, 8.146], [1.606, -8.348, 9.948], [-0.024, -5.494, 9.97], [1.64, -2.714, 10.087], [4.763, -8.171, 10.134], [3.239, -5.462, 10.125], [3.176, -9.294, 10.875], [1.592, -6.447, 10.68], [0.044, -3.584, 10.841], [-0.014, -0.118, 10.091], [4.755, -6.297, 11.311], [3.314, -3.498, 11.39], [-1.454, -6.357, 11.272], [2.295, -7.831, 12.891], [1.416, -5.028, 12.821], [3.049, -10.642, 13.129], [0.563, -2.326, 13.004], [-0.156, -7.116, 13.783], [-0.939, -4.342, 13.967], [3.822, -4.325, 13.891], [4.62, -7.08, 14.032], [1.572, -3.544, 15.222], [2.309, -6.261, 15.168], [3.171, -9.029, 15.262], [0.813, -0.809, 15.305], [0.768, -8.276, 16.288], [4.773, -5.505, 16.322], [-0.799, -2.797, 16.372], [-0.022, -5.557, 16.346], [3.182, -7.497, 17.519], [-2.39, -4.777, 17.571], [1.602, -2.045, 17.598], [2.377, -4.768, 17.548], [0.03, -4.031, 18.746], [0.823, -6.787, 18.719], [4.796, -3.98, 18.665], [5.594, -6.746, 18.694], [2.466, -3.27, 19.933], [3.263, -5.988, 19.888], [4.054, -8.734, 19.865], [-1.52, -6.011, 19.899], [1.683, -8.02, 21.054], [5.652, -5.21, 21.019], [0.064, -2.465, 21.022], [0.872, -5.277, 21.067]]}}, {"contact_face": "(110)", "contact_strains_percent": [1.6, -0.1], "area_angstrom2": 61.6, "formula": "Ga67N63Pd37Ta19", "electron_barrier_eV": 0.58, "hole_barrier_eV": 2.57, "interface_energy_J_per_m2": 1.37, "rough_electron_barrier_at_the_opposite_face_eV": 0.79, "k_mesh": [4, 4, 1], "largest_force_eV_per_angstrom": 0.086, "relaxation_settled": true, "thickest_mixed_layer_angstrom": 0.2, "contact_atoms": 56, "contact_atoms_over_3.6_angstrom_from_the_semiconductors": 37, "structure_from_the_learned_potential": {"lattice_angstrom": [[-1.594, 8.284, 0.0], [-6.377, -5.523, 0.0], [-1.56, -0.184, 39.267]], "species": ["Ta", "Ta", "Ta", "Pd", "Pd", "Pd", "Pd", "Pd", "Pd", "Ta", "Ta", "Ta", "Pd", "Pd", "Pd", "Pd", "Pd", "Pd", "Ga", "Ga", "Ga", "Ga", "Pd", "Ga", "Ga", "N", "N", "N", "N", "N", "N", "N", "Ga", "Ga", "Ga", "Ga", "Ga", "Ga", "Ga", "N", "N", "N", "N", "N", "N", "N", "Ga", "Ga", "Ga", "Ga", "Ga", "Ga", "Ga", "N", "N", "N", "N", "N", "N", "N", "Ga", "Ga", "Ga", "Ga", "Ga", "Ga", "Ga", "N", "N", "N", "N", "N", "N", "N", "Ga", "Ga", "Ga", "Ga", "Ga", "Ga", "Ga", "N", "N", "N", "N", "N", "N", "N", "Ga", "Ga", "Ga", "Ga", "Ga", "Ga", "Ga", "N", "N", "N", "N", "N", "N", "N", "Ga", "Ga", "Ga", "Ga", "Ga", "Ga", "Ga", "N", "N", "N", "N", "N", "N", "N", "Ga", "Ga", "Ga", "Ga", "Ga", "Ga", "Ga", "N", "N", "N", "N", "N", "N", "Ga", "Ga", "Ga", "Ga", "Ga", "Ga", "Ga", "N", "N", "N", "N", "N", "N", "N", "Ta", "Ga", "Ga", "Ga", "N", "Ga", "Ga", "Ta", "Pd", "Pd", "Ta", "Pd", "Pd", "Pd", "Pd", "Ta", "Ta", "Pd", "Pd", "Pd", "Pd", "Ta", "Pd", "Pd", "Ta", "Ta", "Ta", "Ta", "Pd", "Pd", "Pd", "Pd", "Pd", "Pd", "Ta", "Ta", "Ta", "Pd", "Pd", "Pd", "Pd", "Pd", "Pd"], "cartesian_positions_angstrom": [[-6.384, 3.007, -17.038], [-3.241, -0.64, -17.003], [-1.614, 3.925, -16.984], [-1.072, 1.173, -16.998], [-5.33, -2.497, -17.009], [-2.167, 6.677, -16.988], [-3.752, 2.098, -16.983], [-5.896, 0.266, -16.978], [-4.289, 4.876, -16.969], [-0.296, -0.148, -14.822], [-5.0, -0.993, -14.753], [-3.395, 3.608, -14.744], [-0.588, 2.668, -14.692], [-5.972, 4.466, -14.71], [-2.772, 0.935, -14.667], [-2.358, -1.838, -14.602], [-5.547, 1.719, -14.614], [-1.318, 5.445, -14.58], [-3.349, -0.296, -12.66], [-1.888, 2.634, -12.656], [-3.08, 5.27, -12.638], [-6.213, 0.098, -12.613], [-7.317, 3.259, -12.632], [-5.03, -2.577, -12.605], [-4.767, 2.926, -12.59], [-3.186, -0.03, -10.745], [-1.609, 2.74, -10.734], [-3.169, 5.51, -10.729], [-6.368, 0.017, -10.692], [-4.8, -2.736, -10.674], [-4.781, 2.763, -10.664], [-6.362, -5.514, -10.65], [-1.56, -0.918, -10.102], [-1.58, 4.587, -10.06], [-3.191, 1.814, -10.051], [-4.785, 4.621, -10.045], [-6.394, -3.696, -10.037], [-6.394, 1.857, -10.02], [-4.78, -0.908, -10.012], [-1.594, -0.924, -8.139], [-1.589, 4.598, -8.123], [-3.184, 1.832, -8.118], [-4.78, 4.607, -8.112], [-6.38, -3.67, -8.096], [-4.779, -0.914, -8.091], [-6.371, 1.838, -8.085], [-0.004, 0.002, -7.462], [-3.183, 5.529, -7.465], [-4.777, 2.761, -7.455], [-4.783, -2.761, -7.448], [-3.174, -0.005, -7.452], [-1.596, 2.763, -7.45], [-6.378, 0.002, -7.443], [-4.78, -2.762, -5.51], [-6.378, -0.002, -5.506], [-3.184, -0.001, -5.513], [-4.779, 2.762, -5.514], [-0.002, 0.0, -5.515], [-1.596, 2.763, -5.512], [-3.186, 5.524, -5.521], [-6.377, -3.682, -4.865], [-1.595, 4.603, -4.862], [-4.78, -0.92, -4.863], [-6.376, 1.844, -4.866], [-1.591, -0.921, -4.863], [-3.188, 1.84, -4.862], [-4.779, 4.603, -4.865], [-6.377, -3.682, -2.917], [-1.594, 4.602, -2.917], [-4.783, -0.92, -2.917], [-6.377, 1.841, -2.917], [-1.594, -0.92, -2.917], [-3.188, 1.841, -2.917], [-4.783, 4.602, -2.917], [-4.783, -2.761, -2.277], [-6.377, 0.0, -2.277], [-3.188, 0.0, -2.277], [-4.783, 2.761, -2.277], [0.0, 0.0, -2.277], [-1.594, 2.761, -2.277], [-3.188, 5.522, -2.277], [-4.783, -2.761, -0.32], [-6.377, 0.0, -0.32], [-3.188, 0.0, -0.32], [-4.783, 2.761, -0.32], [0.0, 0.0, -0.32], [-1.594, 2.761, -0.32], [-3.188, 5.522, -0.32], [-6.377, -3.682, 0.32], [-1.594, 4.602, 0.32], [-4.783, -0.92, 0.32], [-6.377, 1.841, 0.32], [-1.594, -0.92, 0.32], [-3.188, 1.841, 0.32], [-4.783, 4.602, 0.32], [-6.377, -3.682, 2.277], [-1.594, 4.602, 2.277], [-4.783, -0.92, 2.277], [-6.377, 1.841, 2.277], [-1.594, -0.92, 2.277], [-3.188, 1.841, 2.277], [-4.783, 4.602, 2.277], [-4.783, -2.761, 2.917], [-6.377, 0.0, 2.917], [-3.188, 0.0, 2.917], [-4.783, 2.761, 2.917], [0.0, 0.0, 2.917], [-1.594, 2.761, 2.917], [-3.188, 5.522, 2.917], [-4.787, -2.758, 4.883], [-6.376, -0.003, 4.877], [-3.192, -0.0, 4.886], [-4.781, 2.757, 4.887], [0.001, 0.002, 4.883], [-1.598, 2.756, 4.879], [-3.19, 5.523, 4.882], [-6.378, -3.678, 5.504], [-1.592, 4.597, 5.483], [-4.785, -0.919, 5.508], [-6.38, 1.835, 5.497], [-1.594, -0.916, 5.495], [-3.186, 1.839, 5.507], [-4.788, 4.603, 5.492], [-1.591, 4.593, 7.445], [-6.384, -3.666, 7.475], [-6.384, 1.825, 7.466], [-1.595, -0.921, 7.468], [-4.789, 4.6, 7.463], [-4.788, -0.911, 7.49], [-3.185, -0.022, 8.083], [-3.183, 5.516, 8.024], [-1.585, 2.779, 8.084], [-6.372, -5.511, 8.085], [-4.806, 2.762, 8.053], [-4.784, -2.758, 8.1], [-6.394, -0.007, 8.095], [-3.181, 1.836, 7.508], [0.02, 0.032, 9.998], [-3.116, 5.496, 9.981], [-4.767, -2.744, 10.036], [-4.809, 2.742, 10.031], [-6.485, -0.074, 10.077], [-1.64, 2.851, 10.162], [-3.238, 1.84, 10.761], [-1.476, -0.882, 10.848], [-4.825, 4.629, 10.832], [-6.233, -3.738, 10.892], [-3.178, -0.029, 10.118], [-6.476, 1.805, 10.895], [-4.829, -0.972, 10.911], [-1.7, 4.735, 11.025], [-1.761, 6.824, 12.958], [-3.372, 2.286, 13.214], [-2.82, -0.454, 13.291], [-3.878, 5.054, 13.082], [-0.744, 1.311, 13.159], [-5.43, 0.502, 13.042], [-4.941, -2.304, 13.118], [-5.965, 3.252, 13.314], [-2.761, 3.86, 15.319], [-1.834, -1.71, 15.402], [-2.371, 1.037, 15.464], [-7.148, 0.145, 15.33], [-6.629, -2.632, 15.393], [-4.528, -0.788, 15.45], [-4.994, 1.998, 15.47], [-3.92, -3.543, 15.464], [-6.096, -5.404, 15.458], [-4.563, 3.491, 17.719], [-6.175, -1.112, 17.666], [-1.376, -0.194, 17.693], [-4.036, 0.713, 17.74], [-5.634, -3.878, 17.703], [-2.444, 5.311, 17.664], [-3.503, -2.013, 17.727], [-6.698, 1.648, 17.7], [-1.929, 2.597, 17.687], [-6.281, 3.163, 19.99], [-1.502, 4.082, 19.997], [-3.106, -0.526, 20.013], [-5.76, 0.391, 19.988], [-0.969, 1.309, 19.969], [-4.149, 4.984, 19.996], [-5.222, -2.346, 19.982], [-2.043, 6.845, 19.972], [-3.623, 2.253, 20.0]]}, "structure_relaxed_in_r2scan": {"lattice_angstrom": [[-1.594, 8.284, 0.0], [-6.377, -5.523, 0.0], [-1.46, -0.118, 39.253]], "species": ["Ta", "Ta", "Ta", "Pd", "Pd", "Pd", "Pd", "Pd", "Pd", "Ta", "Ta", "Ta", "Pd", "Pd", "Pd", "Pd", "Pd", "Pd", "Ga", "Ga", "Ga", "Ga", "Pd", "Ga", "Ga", "N", "N", "N", "N", "N", "N", "N", "Ga", "Ga", "Ga", "Ga", "Ga", "Ga", "Ga", "N", "N", "N", "N", "N", "N", "N", "Ga", "Ga", "Ga", "Ga", "Ga", "Ga", "Ga", "N", "N", "N", "N", "N", "N", "N", "Ga", "Ga", "Ga", "Ga", "Ga", "Ga", "Ga", "N", "N", "N", "N", "N", "N", "N", "Ga", "Ga", "Ga", "Ga", "Ga", "Ga", "Ga", "N", "N", "N", "N", "N", "N", "N", "Ga", "Ga", "Ga", "Ga", "Ga", "Ga", "Ga", "N", "N", "N", "N", "N", "N", "N", "Ga", "Ga", "Ga", "Ga", "Ga", "Ga", "Ga", "N", "N", "N", "N", "N", "N", "N", "Ga", "Ga", "Ga", "Ga", "Ga", "Ga", "Ga", "N", "N", "N", "N", "N", "N", "Ga", "Ga", "Ga", "Ga", "Ga", "Ga", "Ga", "N", "N", "N", "N", "N", "N", "N", "Ta", "Ga", "Ga", "Ga", "N", "Ga", "Ga", "Ta", "Pd", "Pd", "Ta", "Pd", "Pd", "Pd", "Pd", "Ta", "Ta", "Pd", "Pd", "Pd", "Pd", "Ta", "Pd", "Pd", "Ta", "Ta", "Ta", "Ta", "Pd", "Pd", "Pd", "Pd", "Pd", "Pd", "Ta", "Ta", "Ta", "Pd", "Pd", "Pd", "Pd", "Pd", "Pd"], "cartesian_positions_angstrom": [[-6.411, 3.008, -17.04], [-3.253, -0.648, -16.997], [-1.626, 3.923, -16.991], [-1.111, 1.171, -17.005], [-5.368, -2.493, -17.007], [-2.195, 6.676, -16.987], [-3.783, 2.095, -16.954], [-5.934, 0.253, -16.961], [-4.306, 4.858, -16.954], [-0.248, -0.106, -14.864], [-4.952, -0.953, -14.778], [-3.357, 3.634, -14.765], [-0.55, 2.687, -14.654], [-5.927, 4.49, -14.665], [-2.73, 0.97, -14.613], [-2.307, -1.816, -14.57], [-5.514, 1.704, -14.571], [-1.31, 5.492, -14.526], [-3.333, -0.307, -12.662], [-1.891, 2.614, -12.66], [-3.061, 5.256, -12.626], [-6.169, 0.082, -12.612], [-7.35, 3.242, -12.63], [-5.045, -2.588, -12.615], [-4.79, 2.991, -12.607], [-3.19, -0.031, -10.728], [-1.613, 2.743, -10.72], [-3.17, 5.508, -10.705], [-6.364, 0.012, -10.678], [-4.796, -2.737, -10.66], [-4.782, 2.768, -10.658], [-6.369, -5.518, -10.611], [-1.565, -0.919, -10.101], [-1.58, 4.587, -10.063], [-3.197, 1.818, -10.062], [-4.788, 4.618, -10.046], [-6.395, -3.696, -10.055], [-6.394, 1.856, -10.039], [-4.779, -0.914, -10.012], [-1.599, -0.926, -8.117], [-1.589, 4.598, -8.107], [-3.186, 1.831, -8.106], [-4.782, 4.606, -8.095], [-6.381, -3.67, -8.086], [-4.78, -0.915, -8.073], [-6.369, 1.837, -8.076], [-0.004, 0.0, -7.479], [-3.185, 5.527, -7.47], [-4.778, 2.759, -7.464], [-4.785, -2.763, -7.455], [-3.176, -0.005, -7.457], [-1.596, 2.76, -7.461], [-6.378, 0.002, -7.452], [-4.781, -2.762, -5.501], [-6.378, -0.002, -5.499], [-3.186, -0.0, -5.503], [-4.779, 2.762, -5.506], [-0.001, -0.0, -5.512], [-1.597, 2.762, -5.505], [-3.186, 5.522, -5.511], [-6.378, -3.684, -4.874], [-1.595, 4.601, -4.87], [-4.781, -0.921, -4.871], [-6.378, 1.843, -4.876], [-1.591, -0.921, -4.873], [-3.188, 1.84, -4.87], [-4.78, 4.602, -4.873], [-6.377, -3.682, -2.917], [-1.594, 4.602, -2.917], [-4.783, -0.92, -2.917], [-6.377, 1.841, -2.917], [-1.594, -0.92, -2.917], [-3.188, 1.841, -2.917], [-4.783, 4.602, -2.917], [-4.783, -2.761, -2.277], [-6.377, 0.0, -2.277], [-3.188, 0.0, -2.277], [-4.783, 2.761, -2.277], [0.0, 0.0, -2.277], [-1.594, 2.761, -2.277], [-3.188, 5.522, -2.277], [-4.783, -2.761, -0.32], [-6.377, 0.0, -0.32], [-3.188, 0.0, -0.32], [-4.783, 2.761, -0.32], [0.0, 0.0, -0.32], [-1.594, 2.761, -0.32], [-3.188, 5.522, -0.32], [-6.377, -3.682, 0.32], [-1.594, 4.602, 0.32], [-4.783, -0.92, 0.32], [-6.377, 1.841, 0.32], [-1.594, -0.92, 0.32], [-3.188, 1.841, 0.32], [-4.783, 4.602, 0.32], [-6.377, -3.682, 2.277], [-1.594, 4.602, 2.277], [-4.783, -0.92, 2.277], [-6.377, 1.841, 2.277], [-1.594, -0.92, 2.277], [-3.188, 1.841, 2.277], [-4.783, 4.602, 2.277], [-4.783, -2.761, 2.917], [-6.377, 0.0, 2.917], [-3.188, 0.0, 2.917], [-4.783, 2.761, 2.917], [0.0, 0.0, 2.917], [-1.594, 2.761, 2.917], [-3.188, 5.522, 2.917], [-4.791, -2.761, 4.871], [-6.382, -0.006, 4.864], [-3.196, -0.002, 4.872], [-4.788, 2.752, 4.873], [-0.004, -0.002, 4.871], [-1.603, 2.753, 4.864], [-3.195, 5.518, 4.869], [-6.387, -3.682, 5.513], [-1.596, 4.592, 5.495], [-4.791, -0.92, 5.518], [-6.386, 1.829, 5.51], [-1.601, -0.921, 5.503], [-3.191, 1.836, 5.519], [-4.795, 4.596, 5.501], [-1.6, 4.587, 7.44], [-6.398, -3.678, 7.461], [-6.395, 1.816, 7.46], [-1.608, -0.93, 7.454], [-4.803, 4.589, 7.452], [-4.8, -0.914, 7.474], [-3.196, -0.029, 8.109], [-3.198, 5.506, 8.036], [-1.592, 2.77, 8.117], [-6.385, -5.523, 8.11], [-4.817, 2.749, 8.081], [-4.801, -2.761, 8.114], [-6.404, -0.016, 8.133], [-3.19, 1.832, 7.486], [0.006, 0.012, 10.008], [-3.148, 5.465, 9.968], [-4.788, -2.743, 10.02], [-4.818, 2.712, 10.035], [-6.498, -0.089, 10.092], [-1.647, 2.838, 10.137], [-3.239, 1.835, 10.771], [-1.496, -0.874, 10.897], [-4.888, 4.61, 10.879], [-6.215, -3.763, 10.932], [-3.178, -0.025, 10.092], [-6.498, 1.779, 10.945], [-4.848, -0.978, 10.964], [-1.762, 4.732, 11.026], [-1.739, 6.764, 12.95], [-3.334, 2.325, 13.199], [-2.824, -0.498, 13.272], [-3.87, 5.065, 13.072], [-0.746, 1.314, 13.174], [-5.357, 0.511, 13.047], [-4.924, -2.342, 13.135], [-5.931, 3.229, 13.315], [-2.706, 3.902, 15.318], [-1.754, -1.691, 15.358], [-2.321, 1.042, 15.425], [-7.077, 0.168, 15.363], [-6.605, -2.595, 15.372], [-4.494, -0.802, 15.463], [-4.946, 2.006, 15.457], [-3.888, -3.533, 15.461], [-6.05, -5.372, 15.432], [-4.539, 3.524, 17.726], [-6.148, -1.072, 17.673], [-1.341, -0.149, 17.671], [-4.008, 0.74, 17.735], [-5.606, -3.84, 17.707], [-2.419, 5.342, 17.659], [-3.463, -1.982, 17.715], [-6.663, 1.686, 17.698], [-1.917, 2.626, 17.646], [-6.264, 3.2, 19.999], [-1.477, 4.118, 19.976], [-3.074, -0.492, 20.012], [-5.731, 0.438, 20.007], [-0.944, 1.355, 19.961], [-4.128, 5.028, 19.993], [-5.192, -2.297, 19.981], [-2.018, 6.89, 19.954], [-3.602, 2.304, 19.985]]}}, {"contact_face": "(011)", "contact_strains_percent": [3.1, -4.2], "area_angstrom2": 52.8, "formula": "Ga52N54Pd32Ta17", "electron_barrier_eV": 0.3, "hole_barrier_eV": 2.85, "interface_energy_J_per_m2": 1.16, "rough_electron_barrier_at_the_opposite_face_eV": 1.49, "k_mesh": [6, 4, 1], "largest_force_eV_per_angstrom": 0.032, "relaxation_settled": true, "thickest_mixed_layer_angstrom": 0.0, "contact_atoms": 49, "contact_atoms_over_3.6_angstrom_from_the_semiconductors": 30, "structure_from_the_learned_potential": {"lattice_angstrom": [[0.0, 5.523, 0.0], [-9.565, 0.0, 0.0], [-3.383, -1.058, 37.704]], "species": ["Ta", "Ta", "Ta", "Ta", "Pd", "Pd", "Pd", "Pd", "Pd", "Pd", "Pd", "Pd", "Ga", "Ga", "Ga", "Ga", "N", "N", "N", "N", "N", "N", "Ga", "Ga", "Ga", "Ga", "Ga", "Ga", "N", "N", "N", "N", "N", "N", "Ga", "Ga", "Ga", "Ga", "Ga", "Ga", "N", "N", "N", "N", "N", "N", "Ga", "Ga", "Ga", "Ga", "Ga", "Ga", "N", "N", "N", "N", "N", "N", "Ga", "Ga", "Ga", "Ga", "Ga", "Ga", "N", "N", "N", "N", "N", "N", "Ga", "Ga", "Ga", "Ga", "Ga", "Ga", "N", "N", "N", "N", "N", "N", "Ga", "Ga", "Ga", "Ga", "Ga", "Ga", "N", "N", "N", "N", "N", "N", "Ga", "Ga", "Ga", "Ga", "Ga", "Ga", "Ga", "N", "N", "N", "Ga", "N", "Ga", "Ga", "Ga", "Ga", "N", "N", "N", "N", "N", "N", "Ta", "Ta", "N", "N", "Ta", "Ta", "Ta", "Pd", "Pd", "Pd", "Pd", "Pd", "Pd", "Pd", "Pd", "Ta", "Ta", "Ta", "Ta", "Pd", "Pd", "Pd", "Pd", "Pd", "Pd", "Pd", "Pd", "Ta", "Ta", "Ta", "Ta", "Pd", "Pd", "Pd", "Pd", "Pd", "Pd", "Pd", "Pd"], "cartesian_positions_angstrom": [[-1.056, 2.152, -15.68], [-5.833, 0.684, -15.681], [-5.837, 3.473, -15.67], [-1.064, 4.889, -15.659], [-8.402, 3.634, -14.564], [-3.622, 4.739, -14.554], [-3.649, 2.007, -14.553], [-8.437, 0.848, -14.526], [-6.232, 2.034, -13.38], [-1.518, 0.774, -13.386], [-1.422, 3.432, -13.141], [-6.211, 4.885, -13.136], [-9.132, 5.114, -12.546], [-4.273, 3.267, -12.529], [-8.611, 2.426, -12.509], [-3.948, 0.46, -12.492], [-8.017, 2.706, -10.689], [-3.257, 0.075, -10.696], [-6.368, 5.48, -10.729], [-1.578, 2.768, -10.727], [-9.512, 5.484, -10.672], [-4.719, 2.82, -10.673], [-6.361, 1.797, -10.154], [-1.616, 4.593, -10.146], [-7.909, 4.57, -10.023], [-3.13, 1.897, -10.011], [-0.057, 1.818, -10.0], [-4.819, 4.644, -9.972], [-6.367, 1.842, -8.16], [-1.604, 4.615, -8.152], [-7.963, 4.587, -8.086], [-0.005, 1.83, -8.074], [-3.181, 1.85, -8.076], [-4.779, 4.608, -8.054], [-1.592, 2.785, -7.456], [-0.008, 5.504, -7.467], [-6.38, 0.015, -7.454], [-7.956, 2.744, -7.467], [-4.79, 2.757, -7.459], [-3.174, 0.007, -7.452], [-6.379, 0.005, -5.506], [-7.966, 2.756, -5.514], [-3.182, 0.002, -5.504], [-4.786, 2.759, -5.508], [-0.002, -0.005, -5.514], [-1.591, 2.768, -5.506], [-7.971, 4.599, -4.872], [0.003, 1.839, -4.874], [-4.781, 4.604, -4.872], [-6.376, 1.841, -4.862], [-1.592, 4.604, -4.862], [-3.187, 1.844, -4.87], [-7.971, 4.602, -2.917], [0.0, 1.841, -2.917], [-4.783, 4.602, -2.917], [-6.377, 1.841, -2.917], [-1.594, 4.602, -2.917], [-3.188, 1.841, -2.917], [-6.377, 0.0, -2.277], [-7.971, 2.761, -2.277], [-3.188, 0.0, -2.277], [-4.783, 2.761, -2.277], [0.0, 0.0, -2.277], [-1.594, 2.761, -2.277], [-6.377, 0.0, -0.32], [-7.971, 2.761, -0.32], [-3.188, 0.0, -0.32], [-4.783, 2.761, -0.32], [0.0, 0.0, -0.32], [-1.594, 2.761, -0.32], [-7.971, 4.602, 0.32], [0.0, 1.841, 0.32], [-4.783, 4.602, 0.32], [-6.377, 1.841, 0.32], [-1.594, 4.602, 0.32], [-3.188, 1.841, 0.32], [-7.971, 4.602, 2.277], [0.0, 1.841, 2.277], [-4.783, 4.602, 2.277], [-6.377, 1.841, 2.277], [-1.594, 4.602, 2.277], [-3.188, 1.841, 2.277], [-6.377, 0.0, 2.917], [-7.971, 2.761, 2.917], [-3.188, 0.0, 2.917], [-4.783, 2.761, 2.917], [0.0, 0.0, 2.917], [-1.594, 2.761, 2.917], [-6.382, 0.007, 4.889], [-7.965, 2.758, 4.887], [-3.19, 0.009, 4.894], [-4.784, 2.762, 4.903], [-0.002, -0.014, 4.886], [-1.596, 2.761, 4.881], [-7.967, 4.596, 5.496], [0.0, 1.833, 5.468], [-4.789, 4.614, 5.486], [-6.378, 1.84, 5.511], [-1.602, 4.597, 5.496], [-3.18, 1.85, 5.503], [-8.027, 2.75, 8.086], [-9.565, 1.817, 7.419], [-4.794, 4.621, 7.459], [-7.965, 4.584, 7.476], [-4.78, 2.8, 8.037], [-1.618, 4.591, 7.477], [-9.574, 5.511, 8.046], [-1.524, 2.763, 8.102], [-3.197, 5.526, 8.074], [-6.392, 5.495, 8.115], [-6.382, 1.84, 7.532], [-3.17, 1.869, 7.513], [-0.032, 5.324, 9.928], [-3.418, 5.718, 10.009], [-1.305, 2.615, 10.082], [-6.266, 5.564, 10.108], [-6.428, 1.903, 10.668], [-3.034, 1.995, 10.684], [-4.779, 2.984, 10.109], [-8.133, 2.599, 10.043], [0.106, 3.842, 11.162], [-4.725, 4.784, 11.12], [0.037, 1.152, 11.357], [-7.281, 5.268, 12.484], [-2.45, 3.794, 12.625], [-2.34, 0.985, 12.787], [-7.408, 2.522, 12.808], [-5.044, 1.079, 13.45], [-0.23, 5.17, 13.692], [-5.084, 3.836, 13.655], [-0.326, 2.472, 13.801], [-3.046, 5.17, 15.016], [-7.773, 1.066, 14.954], [-3.037, 2.41, 14.973], [-7.757, 3.866, 15.032], [-5.602, 5.224, 16.069], [-0.85, 1.049, 16.115], [-5.611, 2.433, 16.061], [-0.86, 3.828, 16.14], [-8.22, 5.209, 17.316], [-3.444, 1.063, 17.324], [-8.22, 2.435, 17.303], [-3.457, 3.818, 17.324], [-1.308, 5.208, 18.476], [-6.068, 1.049, 18.458], [-1.298, 2.444, 18.473], [-6.074, 3.811, 18.44], [-3.962, 5.211, 19.69], [-8.745, 1.047, 19.682], [-3.957, 2.451, 19.689], [-8.743, 3.809, 19.675], [-6.552, 5.163, 20.804], [-1.77, 1.092, 20.82], [-6.552, 2.404, 20.791], [-1.77, 3.86, 20.806]]}, "structure_relaxed_in_r2scan": {"lattice_angstrom": [[0.0, 5.523, 0.0], [-9.565, 0.0, 0.0], [-3.458, -1.071, 37.672]], "species": ["Ta", "Ta", "Ta", "Ta", "Pd", "Pd", "Pd", "Pd", "Pd", "Pd", "Pd", "Pd", "Ga", "Ga", "Ga", "Ga", "N", "N", "N", "N", "N", "N", "Ga", "Ga", "Ga", "Ga", "Ga", "Ga", "N", "N", "N", "N", "N", "N", "Ga", "Ga", "Ga", "Ga", "Ga", "Ga", "N", "N", "N", "N", "N", "N", "Ga", "Ga", "Ga", "Ga", "Ga", "Ga", "N", "N", "N", "N", "N", "N", "Ga", "Ga", "Ga", "Ga", "Ga", "Ga", "N", "N", "N", "N", "N", "N", "Ga", "Ga", "Ga", "Ga", "Ga", "Ga", "N", "N", "N", "N", "N", "N", "Ga", "Ga", "Ga", "Ga", "Ga", "Ga", "N", "N", "N", "N", "N", "N", "Ga", "Ga", "Ga", "Ga", "Ga", "Ga", "Ga", "N", "N", "N", "Ga", "N", "Ga", "Ga", "Ga", "Ga", "N", "N", "N", "N", "N", "N", "Ta", "Ta", "N", "N", "Ta", "Ta", "Ta", "Pd", "Pd", "Pd", "Pd", "Pd", "Pd", "Pd", "Pd", "Ta", "Ta", "Ta", "Ta", "Pd", "Pd", "Pd", "Pd", "Pd", "Pd", "Pd", "Pd", "Ta", "Ta", "Ta", "Ta", "Pd", "Pd", "Pd", "Pd", "Pd", "Pd", "Pd", "Pd"], "cartesian_positions_angstrom": [[-1.025, 2.132, -15.682], [-5.805, 0.671, -15.698], [-5.796, 3.468, -15.639], [-1.026, 4.863, -15.65], [-8.361, 3.617, -14.563], [-3.571, 4.713, -14.55], [-3.623, 1.99, -14.537], [-8.412, 0.834, -14.508], [-6.22, 2.007, -13.384], [-1.515, 0.749, -13.398], [-1.383, 3.383, -13.15], [-6.189, 4.872, -13.16], [-9.18, 5.085, -12.561], [-4.33, 3.255, -12.541], [-8.551, 2.414, -12.52], [-3.916, 0.443, -12.514], [-8.022, 2.7, -10.682], [-3.263, 0.078, -10.694], [-6.374, 5.479, -10.704], [-1.588, 2.773, -10.706], [-9.518, 5.483, -10.674], [-4.721, 2.823, -10.666], [-6.362, 1.798, -10.159], [-1.62, 4.597, -10.151], [-7.918, 4.571, -10.034], [-3.138, 1.9, -10.016], [-0.066, 1.819, -10.014], [-4.824, 4.645, -9.978], [-6.371, 1.845, -8.148], [-1.609, 4.618, -8.142], [-7.97, 4.586, -8.081], [-0.01, 1.83, -8.073], [-3.187, 1.851, -8.068], [-4.782, 4.61, -8.045], [-1.596, 2.784, -7.466], [-0.012, 5.505, -7.473], [-6.385, 0.014, -7.465], [-7.962, 2.743, -7.474], [-4.794, 2.757, -7.462], [-3.179, 0.008, -7.454], [-6.382, 0.005, -5.505], [-7.97, 2.756, -5.51], [-3.186, 0.002, -5.498], [-4.788, 2.76, -5.502], [-0.003, -0.005, -5.51], [-1.594, 2.769, -5.505], [-7.973, 4.6, -4.88], [-0.001, 1.839, -4.881], [-4.785, 4.605, -4.879], [-6.379, 1.841, -4.87], [-1.594, 4.605, -4.87], [-3.189, 1.845, -4.876], [-7.971, 4.602, -2.917], [0.0, 1.841, -2.917], [-4.783, 4.602, -2.917], [-6.377, 1.841, -2.917], [-1.594, 4.602, -2.917], [-3.188, 1.841, -2.917], [-6.377, 0.0, -2.277], [-7.971, 2.761, -2.277], [-3.188, 0.0, -2.277], [-4.783, 2.761, -2.277], [0.0, 0.0, -2.277], [-1.594, 2.761, -2.277], [-6.377, 0.0, -0.32], [-7.971, 2.761, -0.32], [-3.188, 0.0, -0.32], [-4.783, 2.761, -0.32], [0.0, 0.0, -0.32], [-1.594, 2.761, -0.32], [-7.971, 4.602, 0.32], [0.0, 1.841, 0.32], [-4.783, 4.602, 0.32], [-6.377, 1.841, 0.32], [-1.594, 4.602, 0.32], [-3.188, 1.841, 0.32], [-7.971, 4.602, 2.277], [0.0, 1.841, 2.277], [-4.783, 4.602, 2.277], [-6.377, 1.841, 2.277], [-1.594, 4.602, 2.277], [-3.188, 1.841, 2.277], [-6.377, 0.0, 2.917], [-7.971, 2.761, 2.917], [-3.188, 0.0, 2.917], [-4.783, 2.761, 2.917], [0.0, 0.0, 2.917], [-1.594, 2.761, 2.917], [-6.378, 0.011, 4.876], [-7.961, 2.762, 4.876], [-3.186, 0.013, 4.878], [-4.783, 2.765, 4.885], [0.005, -0.007, 4.877], [-1.59, 2.764, 4.867], [-7.96, 4.599, 5.513], [0.006, 1.84, 5.487], [-4.785, 4.616, 5.494], [-6.376, 1.844, 5.527], [-1.596, 4.601, 5.502], [-3.179, 1.857, 5.51], [-8.011, 2.756, 8.121], [-9.558, 1.831, 7.426], [-4.787, 4.628, 7.443], [-7.952, 4.588, 7.472], [-4.772, 2.811, 8.06], [-1.607, 4.595, 7.458], [-9.566, 5.516, 8.064], [-1.531, 2.77, 8.114], [-3.188, 5.531, 8.073], [-6.377, 5.498, 8.144], [-6.373, 1.843, 7.517], [-3.17, 1.876, 7.485], [0.001, 5.319, 9.922], [-3.367, 5.709, 9.974], [-1.335, 2.624, 10.085], [-6.197, 5.577, 10.105], [-6.389, 1.886, 10.698], [-3.046, 1.982, 10.709], [-4.764, 2.983, 10.08], [-8.1, 2.598, 10.074], [0.081, 3.801, 11.181], [-4.637, 4.812, 11.16], [0.052, 1.096, 11.386], [-7.276, 5.221, 12.471], [-2.452, 3.754, 12.653], [-2.35, 0.917, 12.798], [-7.454, 2.486, 12.802], [-5.066, 1.049, 13.422], [-0.228, 5.137, 13.714], [-5.12, 3.775, 13.635], [-0.359, 2.416, 13.793], [-3.09, 5.112, 14.979], [-7.775, 1.032, 14.935], [-3.054, 2.364, 14.956], [-7.764, 3.836, 15.019], [-5.618, 5.195, 16.022], [-0.893, 1.004, 16.092], [-5.619, 2.394, 16.04], [-0.906, 3.792, 16.116], [-8.275, 5.169, 17.298], [-3.495, 1.024, 17.304], [-8.282, 2.396, 17.27], [-3.517, 3.787, 17.307], [-1.341, 5.18, 18.464], [-6.124, 1.016, 18.419], [-1.348, 2.412, 18.432], [-6.119, 3.783, 18.411], [-4.004, 5.178, 19.652], [-8.788, 1.017, 19.644], [-4.01, 2.416, 19.642], [-8.79, 3.762, 19.631], [-6.616, 5.125, 20.774], [-1.827, 1.068, 20.795], [-6.612, 2.362, 20.754], [-1.83, 3.828, 20.772]]}}], "notes_on_the_results": {"known_limit": "This design's search didn't favour stoichiometric faces.", "notes": ["the chemical potentials given are in the middle of the range that the two crystals allow; the search could add or remove atoms at those, as if from a reservoir, and the interface energy includes what that gained; had the two crystals been their only source, with pure elements left over, the same cells would give about 1.5 J/m², or less if those elements reacted in turn", "at electron barriers under 0.29 eV the Fermi level is inside r²SCAN's own conduction band, whose electrons may hold the barrier up"]}, "run_times": ["structure search with the learned potential PET-MAD, 7 runs (117 to 186 atoms): 465 to 819 s each on 16 vCPUs (AMD EPYC, Intel Xeon).", "r²SCAN relaxation in our DFT code, 3 runs (144 to 186 atoms): 242 to 389 s each on 16 vCPUs (AMD EPYC, Intel Xeon).", "r²SCAN single point in our DFT code (144 atoms): 601 s on 16 vCPUs (AMD EPYC).", "r²SCAN single point in our DFT code, 2 runs (155 to 186 atoms): 311 to 381 s each on 16 vCPUs (AMD EPYC)."]}